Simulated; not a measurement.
{"formula": "Rh2Pt3Sn", "space_group": "Fddd", "property": "relaxed structure and formation energy", "method": {"name": "r²SCAN", "program": "our DFT code", "known_error": "On alloys and other crystals with few anions or none in our tests, it missed measured formation enthalpies by 0.05 eV per atom and volumes by 1.5% on average. Its competing phases and elements may have used any of our builds. Put on one zero, their energies agreed within 0.13 meV per atom in nine of ten, but about one magnetic run in fifty ended in another state."}, "notes": ["A learned potential took the relaxation's first steps, and DFT finished it. No distortion of lower symmetry was looked for, except any that an order of spins or orbitals brings, so the crystal may be unstable against one.", "The values with spin–orbit coupling rest on a further run, with no atom moved and the spins started along c. All the others leave it out. In our tests on six compounds, our DFT code and VASP differed by 0.01 eV per atom on average in the coupling's effect on the formation energy.", "The hull is built from a list of measured and predicted phases of these elements, in the same method. Most of those were relaxed by a learned potential and then loosely by DFT, which in a few left the potential's cell as it was.", "In our tests the cohesive energies of 22 transition metals missed by 0.4 eV per atom on average, and a compound carries its elements' errors in proportion.", "The states at the Fermi level are averaged over about 0.1 eV.", "A label such as Pt1 counts that element's sites, in the structure's order.", "The formation energy is relative to fcc Rh, fcc Pt and grey Sn.", "Our list of phases has no other structure of this formula, so none was compared.", "r²SCAN puts grey tin, the reference for Sn, about 0.1 eV per atom too far below white tin, the metal (against the real difference in Mehl et al., arXiv:2010.07168). So a metal's formation energy can be about 0.1 eV too high for each Sn atom, as our fit to measured intermetallics also finds, with a wide scatter. That changes its energy above the hull only where elemental Sn is a competing phase.", "The magnetic orders were compared without spin–orbit coupling, which is strong on Rh, and can change which is lowest.", "r²SCAN can give a metal moments that are too large, or that the real one lacks, and can choose the wrong order."], "structure": {"origin_choice": 2, "cell": {"a": 5.639, "b": 7.809, "c": 16.876}, "sites": [["Rh", "16g", 0.125, 0.125, 0.4557], ["Pt", "8a", 0.125, 0.125, 0.125], ["Pt", "16g", 0.125, 0.125, 0.2893], ["Sn", "8b", 0.125, 0.125, 0.625]], "relaxed_in": "r²SCAN", "before_relaxation": {"source": "a calculated one from the Alexandria database", "space_group": "Fddd", "origin_choice": 2, "cell": {"a": 5.655, "b": 7.908, "c": 17.015}, "sites": [["Rh", "16g", 0.125, 0.125, 0.4559], ["Pt", "8a", 0.125, 0.125, 0.125], ["Pt", "16g", 0.125, 0.125, 0.2891], ["Sn", "8b", 0.125, 0.125, 0.625]]}}, "values": {"formation_energy_eV_per_atom": -0.204, "energy_above_hull_meV_per_atom": 66, "cohesive_energy_eV_per_atom": 5.4, "band_gap_eV": 0.0, "states_at_fermi_level_per_eV_per_atom": 0.91, "unenhanced_sommerfeld_coefficient_mJ_per_K2_per_mol_of_atoms": 2.14, "density_g_per_cm3": 16.26, "volume_Å3_per_atom": 15.48, "magnetic_order": "ferromagnetic", "kind_of_order_is_decided_in_this_method": true, "net_moment_μB_per_formula_unit": 1.73, "formation_energy_with_spin_orbit_eV_per_atom": -0.192, "band_gap_with_spin_orbit_eV": 0.0, "states_at_fermi_level_with_spin_orbit_per_eV_per_atom": 1.02, "dimensions_of_bonding": 3, "is_polar": false, "nearest_neighbours_Å": {"Pt–Pt": 2.75, "Rh–Pt": 2.77, "Rh–Sn": 2.77}, "neighbours": {"Rh": "7 Pt at 2.77 to 2.82 Å, 3 Sn (2 at 2.77 and 1 at 2.86 Å) and 2 Rh at 2.83 Å [cuboctahedron]", "Pt1": "4 Rh at 2.77 Å, 6 Pt (2 at 2.77 and 4 at 2.81 Å) and 2 Sn at 2.82 Å [cuboctahedron]", "Pt2": "5 Pt (2 at 2.75, 1 at 2.77 and 2 at 2.81 Å), 5 Rh (2 at 2.79, 1 at 2.81 and 2 at 2.82 Å) and 2 Sn at 2.81 Å [cuboctahedron]", "Sn": "6 Rh (4 at 2.77 and 2 at 2.86 Å) and 6 Pt (4 at 2.81 and 2 at 2.82 Å) [cuboctahedron]"}, "lowest_mixture_of_other_formulas": [{"formula": "RhPt5Sn2", "space_group": "Pbam", "share_of_atoms": 0.667, "formation_energy_eV_per_atom": -0.394, "structure_is_from": "OQMD"}, {"formula": "Rh3Pt", "space_group": "I4/mmm", "share_of_atoms": 0.333, "formation_energy_eV_per_atom": -0.023, "structure_is_from": "the Materials Project"}], "energy_above_that_mixture_meV_per_atom": 66}, "run_times": {"relaxation_and_ground_state": ["The learned potential PET-MAD, first guess at the structure, which DFT may not use (12 atoms): 10 s on 4 vCPUs (AMD EPYC).", "Our DFT code, r²SCAN single point, 5 runs (12 atoms): from 8 s (189 k-points, light settings) to 40 s (189 k-points, spin-polarised, light settings) on 4 vCPUs, summing to 89 s.", "Our DFT code, r²SCAN single point, 7 runs: from 17 s (12 atoms, 240 k-points, spin-polarised, light settings) to 46 s (12 atoms, 495 k-points, spin-polarised) on 16 vCPUs (Intel Xeon), summing to 3.8 min.", "Our DFT code, r²SCAN relaxation, 4 runs (12 atoms, 240 k-points, 5 steps): from 11 s to 65 s (spin-polarised) on 16 vCPUs, summing to 2.5 min.", "Our DFT code, r²SCAN single point, 2 runs (12 atoms, 189 k-points, spin-polarised, light settings): 2.0 to 5.7 min each on 4 vCPUs.", "Our DFT code, r²SCAN single point (24 atoms, 120 k-points, spin-polarised, light settings): 76 s on 16 vCPUs (Intel Xeon).", "Our DFT code, r²SCAN single point with band energies (12 atoms, 495 k-points, bands at 202 k-points, spin-polarised): 33 s on 16 vCPUs (AMD EPYC).", "Our DFT code, r²SCAN single point with density of states (12 atoms, 96 k-points, 768-point k-mesh for the density of states, spin-polarised): 24 s on 16 vCPUs (Intel Xeon).", "Our DFT code, r²SCAN+SOC single point with density of states (12 atoms, 96 k-points, 768-point k-mesh for the density of states): 75 s on 16 vCPUs (Intel Xeon).", "Together these used 3.2 vCPU-hours."]}}